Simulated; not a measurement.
{"formula": "Ra2MnZrO6", "space_group": "Fm-3m", "property": "magnetic ground state among collinear orders", "method": {"name": "r²SCAN+U (U = 1.7 eV on Mn)", "program": "dft", "known_error": "On oxides and halides with a U in our tests, it told rightly whether a magnet has a net moment or is an antiferromagnet in 158 of 184, missed measured ordered moments by 0.3 μB on average, and gave an order to 10 of 11 that really have none."}, "notes": ["The moments are spins alone, and a site's is that within a sphere whose radius is about 0.4 of its atom's shortest bond.", "The values with spin–orbit coupling rest on a further run, with no atom moved and the spins started along c. All the others leave it out.", "Nearly all the compounds of Ra from which the hull is built are copies of like elements' compounds, so a missing competing phase is likelier than usual.", "In our tests on oxides, the gap in r²SCAN with a U missed measured ones by 0.5 eV on average, and was about as often too wide as too narrow.", "With spin–orbit coupling a gap in r²SCAN+U is usually too narrow, so it needn't be nearer the real one than the gap without."], "caution": "Some of these results are doubtful; see the notes after them.", "values": {"magnetic_order": "antiferromagnetic", "kind_of_order_is_decided_in_this_method": true, "net_moment_μB_per_formula_unit": 0.0, "site_moments_μB": {"Mn": [2.7, -2.7]}, "with_spin_orbit": {"sizes_of_spin_moments_μB": {"Mn": 2.7}}, "without_it_on_the_same_k_points": {"sizes_of_spin_moments_μB": {"Mn": 2.7}}, "list_of_orders": [{"order": "the ground state's order (spins opposed in half of the Mn–Mn pairs at 5.79 Å)", "energy_meV_per_magnetic_atom": -11.3}, {"order": "spins opposed in 2/3 of the Mn–Mn pairs at 5.79 Å", "energy_meV_per_magnetic_atom": -9.4}, {"order": "parallel spins", "energy_meV_per_magnetic_atom": 0}, {"order": "no moments", "energy_meV_per_magnetic_atom": 3172}]}, "structure": {"cell": {"a": 8.19}, "sites": [["Ra", "8c", 0.25, 0.25, 0.25], ["Mn", "4a", 0, 0, 0], ["Zr", "4b", 0.5, 0.5, 0.5], ["O", "24e", 0.2402, 0, 0]], "relaxed_in": "r²SCAN+U (U = 1.7 eV on Mn)", "starting_structure": "a guess, made by putting other elements into a known structure and scaling its cell"}, "ground_state": {"method": "r²SCAN+U", "program": "dft", "energy_above_hull_meV_per_atom": 81}, "notes_on_the_results": {"notes": ["By their coarse meshes of k-points, the list's energies can be several meV off.", "Spins are opposed in half of the Mn–Mn pairs at 5.79 Å and in all at 8.19 Å. The spins form alternating (111) layers, 4.7 Å apart.", "This is the lowest state found from four collinear starts. The list's distances and energies, per Mn, are from rougher runs with fewer k-points, on the structure relaxed from parallel spins. With the full k-points, and relaxed only where that promised a gain, this state lies 10.6 meV per Mn below parallel spins. Relaxing this order promised next to no gain, so its structure is the one to which the parallel start relaxed. In rougher runs, whose k-points may differ, another magnetic order lies only 1.9 meV per Mn above the one that is given, and has a gap in r²SCAN+U that is about 0.5 eV narrower. In the list, the state at +3172 is a metal."]}}